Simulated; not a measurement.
{"material": "amorphous SiO₂/largely crystalline HfO₂ with an oxide layer of 75% Ta and 25% Sr", "family": "dipole layers between amorphous silica and largely crystalline hafnia", "design": {"dopant": "Ta", "codopant": "Sr", "share": 25}, "added_cations_1e14_per_cm2": {"Sr": 1.81, "Ta": 5.44}, "method": "Learned potentials made this structure. NEP89 quenched the two films, and PET-MAD relaxed them, and then, with every mass set to 25 u, melted the middle of the stack at 5000 K, held it at 3200 K for 4.5 ps, cooled it to 1400 K in 9 ps and then to 100 K, and relaxed it. r²SCAN at 500 eV (PAW, Γ point, dipole correction) then relaxed it for up to 12 steps, towards 0.12 eV/Å. Atoms tagged 0 stayed where the potentials put them, and those tagged 2 moved as one body. The undoped stacks' and crystalline oxides' values were calculated beforehand in the DFT code, with the same PAW files. A threshold shift is the vacuum step of a blank, which is the same stack with a layer of HfO₂, less this stack's.", "check_against_measurements": "This method missed its check: for six elements, differences between mean shifts were 0.32 V off, where 0.25 was allowed and predicting no change gives 0.44. That supports a large change's direction, and not its size. The other quantities are unchecked. Measured with Sr alone, in other stacks: the most negative of five caps of unknown dose (Kirsch et al., Applied Physics Letters, 2008), whose shifts were 0.25 to 0.6 V in size (Sivasubramani et al., VLSI Symposium 2007).", "limits": "There is no silicon channel, gate metal or fixed charge, and the layer was put at the interface by hand. The potentials have no explicit long-range electrostatics. PET-MAD's energies favour large dipoles more than r²SCAN's do, so it probably exaggerates differences between layers. The slab's free faces can set its gap. The melt's height is fixed by an assumed volume for each oxide, which the added thickness mostly repeats.", "note": "This is one small glass. Its step scatters from glass to glass by 0.6 to 1.2 V, depending on the layer, so only the mean of many is a prediction. A state's shares are as the DFT code divides it among the atoms, and another division would give other shares.", "zero_of_the_shifts": "The blank only adds HfO₂ to HfO₂, which should shift nothing, yet its vacuum step lies 0.26 ± 0.05 V from that of the stack with no layer, for an unknown cause. So the zero of these shifts is unsure by about that much, and those from the blank were mostly more negative than the measured ones.", "threshold_shift_of_all_cells_V": {"mean": -0.465, "standard_error": 0.065, "cells": 127, "mean_from_the_stack_with_no_layer": -0.205}, "r2SCAN": {"vacuum_step_hafnia_less_silica_eV": -0.592, "slab_gap_eV": 4.015, "highest_filled_state_shares": {"O": 0.95, "Si": 0.0, "Hf": 0.04, "Ta": 0.01, "Sr": 0.0}, "lowest_empty_state_shares": {"O": 0.37, "Si": 0.0, "Hf": 0.12, "Ta": 0.5, "Sr": 0.0}, "threshold_shift_V": -0.415, "largest_force_left_eV_per_angstrom": 0.474, "dopants": {"Sr": {"effective_coordination_number": 5.53, "oxygen_bond_angstrom": 2.567, "share_of_its_oxygens_on_Si": 0.5, "share_of_its_oxygens_on_Hf": 0.42}, "Ta": {"effective_coordination_number": 4.86, "oxygen_bond_angstrom": 1.935, "share_of_its_oxygens_on_Si": 0.19, "share_of_its_oxygens_on_Hf": 0.69}}, "Si_O_Si_bridges": 45, "oxygens_on_one_Si": 6, "O_O_bonds": 0}, "structure_from_the_learned_potentials": {"cell_angstrom": [10.5, 10.5, 30.0], "elements": "O Si O Si O O O O O O Si O Si O O O O Si O Si O O O Si O O Si O O O O Si Si Si O O Si O Si O O O O O O O Si Si Si O Si O Si Si O Si O O O O Si O Si Si O O O O O O Si O O Hf O O Hf Hf Hf Hf O Hf O O Hf O Hf Hf Hf Hf O Hf O O O Hf O O Hf Hf O O O O O O O O O O O Hf Hf O O O O O Hf O Hf Hf O Hf Hf O O O Hf O O O O O O O Hf O O O O O O O Ta O Sr Ta O O O O Ta O O O Sr O O O Ta O Ta O O Ta O O O", "tags": "0111001110100100101001000110011000001110001100011101000001111011111110112112122221121222211112211221122221221212112122212112111222211211111212111111111111111111111111111", "positions_angstrom": [[3.092, 1.121, 7.806], [0.252, 8.508, 11.912], [5.476, 5.908, 9.767], [5.783, 9.019, 11.053], [2.183, 6.984, 6.015], [3.866, 6.94, 8.056], [1.622, 2.216, 9.767], [10.329, 7.722, 10.567], [2.789, 0.864, 11.752], [9.058, 6.115, 8.724], [2.752, 9.879, 11.025], [5.565, 9.463, 7.648], [1.804, 0.98, 8.772], [0.544, 5.292, 10.537], [3.583, 2.873, 5.992], [0.832, 9.074, 6.654], [9.269, 1.323, 10.109], [8.568, 6.41, 7.214], [1.954, 10.119, 9.636], [7.041, 9.083, 8.21], [3.903, 4.361, 8.289], [10.34, 7.812, 13.308], [1.005, 6.893, 8.327], [4.42, 4.039, 6.775], [9.868, 6.897, 6.325], [5.714, 7.575, 11.788], [6.717, 1.247, 12.036], [9.535, 0.22, 5.646], [8.294, 2.97, 8.275], [0.375, 1.796, 12.133], [4.243, 9.388, 10.699], [8.001, 0.454, 6.178], [0.483, 0.132, 6.38], [3.167, 1.306, 6.201], [6.786, 10.088, 5.44], [8.024, 4.979, 6.591], [1.916, 5.114, 11.445], [8.588, 4.448, 13.376], [0.105, 7.376, 14.852], [7.524, 7.674, 7.456], [7.779, 2.079, 6.0], [0.487, 0.898, 7.827], [6.824, 8.908, 9.794], [7.902, 6.213, 11.233], [7.997, 10.326, 7.707], [5.934, 3.531, 6.982], [3.774, 6.914, 6.411], [8.155, 2.487, 9.832], [1.802, 2.093, 11.358], [1.861, 8.843, 11.896], [7.532, 3.424, 6.924], [2.671, 6.459, 18.77], [3.947, 5.738, 9.162], [5.308, 9.598, 6.051], [4.627, 8.132, 5.7], [0.841, 7.464, 6.803], [4.285, 0.281, 5.634], [6.766, 1.859, 10.481], [6.377, 10.161, 12.0], [9.927, 9.89, 11.84], [9.565, 0.918, 11.645], [4.343, 5.45, 5.947], [10.453, 6.474, 9.54], [6.236, 6.174, 11.169], [8.524, 3.711, 10.829], [4.607, 8.563, 16.117], [2.237, 3.549, 11.802], [3.01, 5.773, 10.447], [8.295, 1.339, 12.56], [1.712, 0.873, 5.569], [7.908, 4.715, 11.931], [0.121, 3.289, 18.817], [3.751, 3.207, 22.553], [7.904, 10.229, 16.306], [2.762, 3.188, 18.847], [8.951, 8.453, 24.508], [9.484, 7.062, 20.578], [10.248, 3.202, 24.136], [2.337, 8.455, 23.035], [5.0, 3.203, 24.137], [6.472, 10.203, 22.745], [5.194, 2.206, 14.973], [9.381, 0.854, 15.717], [9.0, 6.702, 22.55], [6.799, 8.432, 19.29], [8.951, 1.455, 24.507], [10.248, 6.702, 24.135], [10.249, 10.202, 24.136], [7.585, 1.452, 23.032], [4.134, 3.482, 20.367], [6.51, 3.523, 15.53], [6.653, 1.688, 19.254], [3.261, 10.415, 18.527], [9.0, 10.201, 22.55], [3.702, 8.455, 24.511], [9.604, 2.182, 17.337], [0.005, 8.716, 20.456], [3.702, 4.959, 24.512], [2.336, 4.956, 23.036], [3.71, 6.818, 20.426], [9.456, 6.267, 15.332], [0.892, 4.953, 24.558], [3.702, 1.456, 24.51], [8.952, 4.954, 24.508], [1.223, 6.704, 22.747], [10.179, 8.431, 16.066], [9.002, 3.203, 22.549], [6.145, 8.452, 24.556], [10.418, 5.189, 20.548], [6.473, 3.202, 22.747], [0.022, 6.467, 18.137], [4.999, 10.202, 24.137], [9.254, 3.303, 20.465], [7.814, 8.301, 20.96], [6.144, 1.452, 24.558], [7.684, 1.814, 20.875], [1.223, 3.203, 22.748], [1.223, 10.205, 22.747], [7.586, 4.952, 23.032], [4.888, 1.599, 20.519], [2.335, 1.454, 23.036], [6.819, 5.029, 19.049], [8.046, 0.978, 17.915], [7.585, 8.453, 23.032], [4.104, 10.179, 20.363], [5.137, 5.287, 20.344], [5.075, 8.301, 20.41], [3.751, 10.204, 22.552], [4.999, 6.702, 24.136], [6.472, 6.702, 22.745], [3.752, 6.706, 22.552], [2.566, 4.916, 20.847], [7.357, 8.165, 16.063], [0.894, 8.453, 24.56], [10.19, 1.472, 20.838], [2.364, 0.972, 20.868], [1.271, 4.966, 19.076], [8.171, 6.701, 19.085], [7.781, 4.831, 20.86], [0.894, 1.452, 24.56], [9.156, 3.574, 16.038], [6.144, 4.952, 24.558], [5.994, 10.255, 19.139], [3.758, 3.652, 14.394], [2.781, 5.221, 14.76], [6.347, 0.646, 15.601], [0.244, 2.758, 14.442], [0.706, 0.035, 20.427], [1.486, 4.446, 15.711], [8.478, 8.895, 18.048], [8.094, 3.356, 18.756], [6.241, 4.758, 12.033], [8.994, 7.195, 17.187], [0.786, 0.397, 18.622], [3.812, 1.721, 16.503], [1.652, 7.059, 15.117], [2.352, 8.234, 17.118], [2.623, 8.594, 20.883], [5.56, 3.378, 18.825], [1.095, 1.906, 16.628], [7.818, 4.809, 15.189], [2.031, 5.704, 12.931], [5.653, 7.125, 16.217], [4.07, 5.973, 15.949], [7.682, 5.624, 17.025], [2.51, 1.572, 17.785], [6.519, 6.1, 14.722], [5.772, 6.902, 18.194], [5.723, 1.946, 13.051]]}, "structure_after_r2SCAN": {"cell_angstrom": [10.5, 10.5, 30.0], "elements": "O Si O Si O O O O O O Si O Si O O O O Si O Si O O O Si O O Si O O O O Si Si Si O O Si O Si O O O O O O O Si Si Si O Si O Si Si O Si O O O O Si O Si Si O O O O O O Si O O Hf O O Hf Hf Hf Hf O Hf O O Hf O Hf Hf Hf Hf O Hf O O O Hf O O Hf Hf O O O O O O O O O O O Hf Hf O O O O O Hf O Hf Hf O Hf Hf O O O Hf O O O O O O O Hf O O O O O O O Ta O Sr Ta O O O O Ta O O O Sr O O O Ta O Ta O O Ta O O O", "tags": "0111001110100100101001000110011000001110001100011101000001111011111110112112122221121222211112211221122221221212112122212112111222211211111212111111111111111111111111111", "positions_angstrom": [[3.092, 1.121, 7.806], [0.271, 8.657, 11.724], [5.466, 5.93, 9.766], [5.791, 9.123, 11.044], [2.183, 6.984, 6.015], [3.866, 6.94, 8.056], [1.614, 2.234, 9.748], [10.293, 7.898, 10.393], [2.749, 0.92, 11.736], [9.058, 6.115, 8.724], [2.781, 9.945, 10.995], [5.565, 9.463, 7.648], [1.804, 0.98, 8.772], [0.522, 5.428, 10.588], [3.583, 2.873, 5.992], [0.832, 9.074, 6.654], [9.279, 1.435, 10.128], [8.568, 6.41, 7.214], [1.961, 10.127, 9.614], [7.041, 9.083, 8.21], [3.903, 4.361, 8.289], [10.353, 7.922, 13.073], [1.005, 6.893, 8.327], [4.42, 4.039, 6.775], [9.868, 6.897, 6.325], [5.683, 7.67, 11.754], [6.665, 1.379, 11.996], [9.535, 0.22, 5.646], [8.294, 2.97, 8.275], [0.356, 1.963, 12.144], [4.27, 9.502, 10.643], [8.001, 0.454, 6.178], [0.483, 0.132, 6.38], [3.167, 1.306, 6.201], [6.786, 10.088, 5.44], [8.024, 4.979, 6.591], [1.903, 5.211, 11.477], [8.834, 4.826, 13.191], [0.291, 7.825, 14.614], [7.524, 7.674, 7.456], [7.779, 2.079, 6.0], [0.487, 0.898, 7.827], [6.84, 8.97, 9.799], [7.896, 6.381, 11.066], [7.997, 10.326, 7.707], [5.934, 3.531, 6.982], [3.774, 6.914, 6.411], [8.153, 2.564, 9.831], [1.784, 2.165, 11.341], [1.895, 8.87, 11.807], [7.532, 3.424, 6.924], [2.851, 7.336, 18.325], [3.947, 5.738, 9.162], [5.308, 9.598, 6.051], [4.627, 8.132, 5.7], [0.841, 7.464, 6.803], [4.285, 0.281, 5.634], [6.756, 1.948, 10.433], [6.337, 10.287, 11.994], [9.997, 10.058, 11.766], [9.554, 1.07, 11.676], [4.343, 5.45, 5.947], [10.434, 6.542, 9.522], [6.243, 6.284, 11.138], [8.53, 3.825, 10.775], [4.783, 9.139, 15.346], [2.24, 3.626, 11.768], [3.016, 5.819, 10.468], [8.239, 1.435, 12.549], [1.712, 0.873, 5.569], [7.999, 4.922, 11.82], [0.354, 4.009, 18.442], [3.957, 4.066, 22.143], [8.147, 10.938, 15.943], [2.988, 3.975, 18.539], [9.157, 9.312, 24.098], [9.691, 7.835, 20.158], [10.454, 4.061, 23.726], [2.543, 9.313, 22.625], [5.206, 4.061, 23.728], [6.678, 11.061, 22.336], [5.297, 2.778, 14.796], [9.668, 1.508, 15.387], [9.206, 7.56, 22.14], [6.951, 9.255, 18.915], [9.157, 2.314, 24.098], [10.454, 7.56, 23.726], [10.455, 11.06, 23.727], [7.791, 2.311, 22.622], [4.353, 4.337, 19.986], [6.667, 4.104, 15.23], [6.856, 2.494, 18.867], [3.324, 11.066, 18.186], [9.206, 11.06, 22.141], [3.908, 9.314, 24.101], [9.921, 2.76, 17.064], [0.183, 9.518, 20.057], [3.908, 5.818, 24.102], [2.542, 5.814, 22.626], [3.84, 7.644, 20.017], [9.702, 6.75, 15.193], [1.098, 5.811, 24.148], [3.908, 2.314, 24.1], [9.158, 5.813, 24.099], [1.429, 7.563, 22.337], [10.423, 9.03, 15.665], [9.208, 4.061, 22.14], [6.351, 9.31, 24.146], [10.628, 5.982, 20.061], [6.679, 4.061, 22.337], [0.162, 7.299, 17.818], [5.205, 11.06, 23.727], [9.492, 4.154, 20.067], [8.021, 9.136, 20.547], [6.35, 2.311, 24.149], [7.868, 2.629, 20.487], [1.428, 4.061, 22.339], [1.429, 11.063, 22.338], [7.792, 5.811, 22.622], [5.052, 2.415, 20.095], [2.541, 2.313, 22.626], [7.019, 5.811, 18.688], [8.272, 1.715, 17.559], [7.791, 9.312, 22.623], [4.295, 10.985, 19.98], [5.332, 6.175, 19.889], [5.243, 9.104, 20.004], [3.957, 11.062, 22.142], [5.205, 7.56, 23.726], [6.678, 7.561, 22.336], [3.957, 7.564, 22.142], [2.784, 5.774, 20.42], [7.643, 8.875, 15.54], [1.1, 9.312, 24.15], [10.401, 2.316, 20.522], [2.536, 1.778, 20.41], [1.521, 5.737, 18.489], [8.308, 7.515, 18.7], [8.003, 5.69, 20.473], [1.1, 2.311, 24.15], [9.43, 4.188, 15.766], [6.35, 5.81, 24.148], [6.144, 11.07, 18.74], [3.614, 4.091, 14.414], [2.911, 5.769, 14.891], [6.497, 1.287, 15.391], [0.536, 3.484, 14.128], [0.851, 0.844, 20.098], [1.872, 5.345, 16.347], [8.612, 9.657, 17.604], [8.291, 4.15, 18.404], [6.345, 4.91, 12.052], [9.142, 7.901, 16.85], [0.807, 1.252, 18.262], [4.126, 2.391, 16.45], [1.876, 7.582, 14.813], [2.6, 9.103, 16.666], [2.801, 9.426, 20.51], [5.766, 4.194, 18.455], [1.438, 2.589, 16.222], [8.044, 5.33, 14.976], [1.823, 5.714, 13.012], [5.96, 7.856, 15.695], [4.434, 6.525, 15.598], [7.814, 6.318, 16.704], [2.681, 2.318, 17.57], [6.858, 6.688, 14.334], [5.98, 7.846, 17.658], [5.639, 2.183, 12.895]]}, "run_times": ["melt and quench of 2 cells with the learned potential PET-MAD, 64 runs (169 atoms): 2,132 to 3,980 s each on 4 vCPUs (AMD EPYC, Intel Xeon).", "r²SCAN relaxation, 128 runs (169 atoms): 130 to 752 s each on 16 vCPUs (AMD EPYC, Intel Xeon).", "HSE06 single point, 4 runs (169 atoms): 419 to 652 s each on 16 vCPUs (AMD EPYC)."]}